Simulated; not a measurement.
{"formula": "Ni3Fe2V(PO4)6", "space_group": "R3", "property": "band gap", "method": {"name": "HSE06, without phonons or spin–orbit coupling", "program": "dft", "known_error": "In our tests HSE06 and r²SCAN disagreed on which magnets are half-metals, as on Co₂MnSi and Co₂FeSi, and we have no test of one spin's gap against measurement."}, "notes": ["HSE06 exaggerates a metal's splitting of the spins, and can make a half-metal of one that really has no such gap, or no moments.", "The calculation keeps the crystal's symmetry, so it could miss a gap that needs orbitals or charges to order, or atoms to pair.", "The remaining notes are on the crystal's structure and ground state.", "r²SCAN+U can choose the wrong magnetic order, or give one to a crystal that really has none."], "caution": "The crystal's structure or ground state is in some doubt; see the notes after the results.", "structure": {"cell": {"a": 8.545, "c": 19.934}, "sites": [["Ni", "3a", 0, 0, 0], ["Ni", "3a", 0, 0, 0.2144], ["Ni", "3a", 0, 0, 0.4979], ["Fe", "3a", 0, 0, 0.3586], ["Fe", "3a", 0, 0, 0.8581], ["V", "3a", 0, 0, 0.709], ["P", "9b", 0.0377, 0.6692, 0.7728], ["P", "9b", 0.0375, 0.3689, 0.2706], ["O", "9b", 0.0041, 0.8368, 0.7796], ["O", "9b", 0.0164, 0.186, 0.2907], ["O", "9b", 0.0194, 0.1898, 0.6659], ["O", "9b", 0.1315, 0.6743, 0.8366], ["O", "9b", 0.1359, 0.6784, 0.7093], ["O", "9b", 0.1485, 0.4559, 0.2102], ["O", "9b", 0.1616, 0.6719, 0.0952], ["O", "9b", 0.1665, 0.4836, 0.5938]], "relaxed_in": "r²SCAN+U (U = 2.4 eV on Ni, 2.5 eV on Fe and 1 eV on V)", "starting_structure": "a calculated one from the Alexandria database"}, "values": {"band_gap_eV": 0.0, "gap_of_one_spin_eV": 2.29, "sizes_of_the_largest_moments_within_atomic_spheres_μB": {"Fe": 4.14, "Ni": 1.72}}, "ground_state": {"method": "r²SCAN+U", "program": "dft", "energy_above_hull_meV_per_atom": 109, "band_gap_eV": 0.0, "magnetic_order": "ferrimagnetic", "kind_of_order_is_decided_in_this_method": false}, "notes_on_the_results": {"notes": ["It is a half-metal in HSE06: the minority spin has a gap of 2.29 eV, with the Fermi level about 0.5 eV above the gap's lower edge.", "In r²SCAN+U it is a half-metal too.", "The remaining notes are on the crystal's structure and ground state.", "The magnetic order is undecided, since the lowest states are too close to rank with confidence.", "The ground state's Fermi level lies about 0.1 eV below a gap of about 1.0 eV, with 1 hole between them for every 36 atoms.", "The crystal comes out as a metal with its U, which suits insulators: a U favours moments, and an order of charges or orbitals that would open a gap can be missed."]}, "run_times": {"this_property": ["HSE06 single point with band energies, 2 runs (36 atoms, 50 k-points, bands at 3 k-points, spin-polarised): 1.9 to 2.3 min each on 32 vCPUs (AMD EPYC).", "PBEsol+U single point, 2 runs (36 atoms, 9 k-points, spin-polarised): 14 to 15 s each on 4 vCPUs (AMD EPYC).", "PBEsol+U search for the lowest filling of the orbitals (36 atoms, 9 k-points, spin-polarised, light settings): 44 s on 4 vCPUs (AMD EPYC).", "Together these used 2.3 vCPU-hours."]}}